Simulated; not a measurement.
{"formula": "BiTeO4", "space_group": "Cc", "property": "Seebeck coefficient against doping and temperature", "of": {"carriers": "electrons"}, "method": {"name": "Boltzmann equation at a constant relaxation time, on r²SCAN's bands with spin–orbit coupling", "program": "The DFT code and BoltzTraP2 26.3.1", "known_error": "In our only tests with gaps over 1 eV in r²SCAN, on three oxides and TiCoSb, whose gaps reach 2.2 eV, it fell short of all 14 measured coefficients, typically by a third. Our checks add no k-points between the lines that a note describes, so a value can occasionally be off by several times what they show, above all where many bands cross near an edge, as in a supercell."}, "notes": ["Each mass is that of one parabolic band with as many electrons and the same conductivity or Seebeck coefficient.", "The values without an axis are for grains of all orientations side by side. In so low a symmetry the axes are the conductivity's principal ones, which are found anew at each doping and temperature.", "While one sign of carrier conducts, the coefficient depends on how the relaxation time changes with energy, and not on its length. The second set of values has scattering in proportion to the density of states, which in doped crystals missed measurements by more, nearly always falling short, and sometimes had the wrong sign.", "The highest power factor is sought among the dopings of 10¹⁷ to 10²¹ per cm³ that give the coefficient the carriers' own sign, and leave the Fermi level within 0.5 eV of the gap.", "Doping only moves the Fermi level in the static crystal's bands, which is crude at 10²¹ per cm³. Phonon drag and polarons are left out, and whether the crystal can be so doped or so heated isn't calculated.", "The remaining notes are on the crystal's structure and ground state.", "With spin–orbit coupling a gap in r²SCAN is usually too narrow, so it needn't be nearer the real one than the gap without."], "structure": {"cell": {"a": 12.84, "b": 5.606, "c": 10.297, "beta": 114.69}, "sites": [["Bi", "4a", 0, 0.0352, 0], ["Bi", "4a", 0.2248, 0.4554, 0.5849], ["Te", "4a", 0.0027, 0.4919, 0.239], ["Te", "4a", 0.2727, 0.0803, 0.8569], ["O", "4a", 0.0747, 0.2796, 0.4003], ["O", "4a", 0.1034, 0.2648, 0.8593], ["O", "4a", 0.1056, 0.3786, 0.16], ["O", "4a", 0.1845, 0.101, 0.6517], ["O", "4a", 0.3165, 0.3961, 0.8394], ["O", "4a", 0.3933, 0.0912, 0.3226], ["O", "4a", 0.4032, 0.2546, 0.626], ["O", "4a", 0.4291, 0.2161, 0.0873]], "relaxed_in": "r²SCAN", "starting_structure": "a calculated one from the Materials Project"}, "values": {"net_doping_per_cm3": [1e+18, 1e+19, 1e+20, 1e+21], "seebeck_coefficient_microvolt_per_K": {"300 K": [-527, -332, -171, -76], "600 K": [-667, -470, -281, -118], "900 K": [-724, -526, -330, -144]}, "seebeck_coefficient_with_scattering_by_density_of_states_microvolt_per_K": {"300 K": [-448, -252, -77, -39], "600 K": [-560, -363, -176, -66], "900 K": [-636, -438, -246, -97]}, "seebeck_coefficient_by_axis_microvolt_per_K": {"best conducting": {"300 K": [-522, -328, -168, -84], "600 K": [-675, -478, -291, -127], "900 K": [-734, -536, -340, -151]}, "second": {"300 K": [-554, -359, -192, -59], "600 K": [-663, -465, -270, -97], "900 K": [-704, -506, -309, -123]}, "third": {"300 K": [-511, -316, -150, -68], "600 K": [-644, -447, -260, -110], "900 K": [-711, -513, -318, -142]}}, "conductivity_over_relaxation_time_1e18_per_ohm_m_s": {"300 K": [0.026, 0.26, 2.4, 18], "600 K": [0.02, 0.2, 1.9, 16], "900 K": [0.016, 0.16, 1.6, 14]}, "conductivity_over_relaxation_time_by_axis_1e18_per_ohm_m_s": {"best conducting": {"300 K": [0.048, 0.47, 4.2, 34], "600 K": [0.036, 0.36, 3.5, 31], "900 K": [0.031, 0.31, 3.1, 28]}, "second": {"300 K": [0.017, 0.17, 1.7, 12], "600 K": [0.015, 0.15, 1.4, 10], "900 K": [0.011, 0.11, 1.1, 8.5]}, "third": {"300 K": [0.014, 0.14, 1.2, 6.6], "600 K": [0.009, 0.089, 0.83, 5.9], "900 K": [0.0068, 0.067, 0.65, 5.2]}}, "fermi_level_above_the_conduction_band_bottom_eV": {"300 K": [-0.09, -0.03, 0.05, 0.17], "600 K": [-0.26, -0.14, -0.01, 0.15], "900 K": [-0.45, -0.27, -0.09, 0.12]}, "conductivity_mass_in_electron_masses": {"300 K": [1.1, 1.1, 1.2, 1.6], "600 K": [1.4, 1.4, 1.5, 1.8], "900 K": [1.7, 1.7, 1.8, 2.0]}, "seebeck_mass_in_electron_masses": {"300 K": [1.3, 1.3, 1.6, 2.6], "600 K": [1.9, 1.9, 2.0, 2.2], "900 K": [2.0, 2.0, 2.0, 1.9]}, "highest_power_factor_over_relaxation_time_1e10_W_per_m_K2_s": {"300 K": 12, "600 K": 24, "900 K": 30}, "doping_at_that_power_factor_per_cm3": {"300 K": 6e+20, "600 K": 6e+20, "900 K": 7e+20}, "seebeck_coefficient_at_that_power_factor_microvolt_per_K": {"300 K": -103, "600 K": -156, "900 K": -178}, "gap_of_these_bands_eV": 2.89}, "ground_state": {"method": "r²SCAN", "program": "dft", "energy_above_hull_meV_per_atom": 0, "magnetic_order": "none"}, "notes_on_the_results": {"notes": ["The bands have a gap of 2.89 eV, against a gap of 3.06 eV without spin–orbit coupling.", "Within 0.3 eV of their bottom, the conduction bands have minima at the zone-boundary point k = (1, 0, 0) (one valley), at the zone-boundary point k = (0.5, 0.5, −0.5) (2 valleys, in one spin–orbit branch, 0.14 eV higher) and at the zone-boundary point k = (1, 0, −0.5) (one valley, in one spin–orbit branch, 0.25 eV higher). Here k is in the reciprocal axes of the conventional cell. Valleys with a barrier of under 15 meV between them count as one. Where the coupling parts the spins, a valley that is named for a point may lie beside it. Where two bands cross, the interpolation can make the crossing look like a valley.", "The sums count the calculated bands' states within 1.2 eV of the band edges, with BoltzTraP2's limit on the Fermi function's argument (fd._FD_XMAX) set to 60. For the second set, our script finds the mean squared velocity at each energy in bins of 0.005 meV, on up to eight randomly shifted k-meshes.", "BoltzTraP2 interpolated the bands from 866 k-points that symmetry leaves distinct, and misses further points near the edges by about 1 meV. The crystal's lattice planes lie up to 9.4 Å apart, so each k-point near a band edge was put on a line of 12 across the zone, at right angles to those planes. As a check, the sums were repeated with lines of half as many, and with a Fourier series that is smoother from one line to the next, each time with other random shifts. That changes the given tables of Seebeck coefficients and conductivities by 1% or less, with a coefficient's size taken as at least 86 μV/K and at most 500.", "The remaining notes are on the crystal's structure and ground state.", "Without spin–orbit coupling, a wide gap in r²SCAN of an oxide of Bi is typically within about 10% of the measured edge of absorption."]}, "run_times": {"this_property": ["r²SCAN+SOC single point with band energies, 4 runs (24 atoms, 30 k-points): from 55 s (bands at 36 k-points) to 2.4 min (bands at 146 k-points) on 16 vCPUs (AMD EPYC), summing to 6.5 min.", "r²SCAN+SOC single point with band energies, 3 runs (24 atoms, 30 k-points): from 3.0 min (bands at 171 k-points) to 8.3 min (bands at 172 k-points) on 16 vCPUs (Intel Xeon), summing to 16 min.", "BoltzTraP2, band interpolation and Boltzmann transport, 3 runs (24 atoms, 38 bands): from 37 s (866 irreducible k-points) to 44 s (614 irreducible k-points) on 4 vCPUs (Intel Xeon), summing to 2.0 min.", "BoltzTraP2, band interpolation and search for valleys (24 atoms, 38 bands, 357 irreducible k-points): 3 s on 4 vCPUs (Intel Xeon).", "Together these used 6.2 vCPU-hours."]}}